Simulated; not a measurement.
{"formula": "MgMnHfS4", "space_group": "Imma", "property": "refractive index and optical absorption", "method": {"name": "r²SCAN by independent particles, moved to HSE06's gap, without excitons, local fields, phonons or spin–orbit coupling", "program": "dft", "known_error": "We have no test on magnets, and in our tests on 54 other crystals with direct gaps over 1.2 eV, it missed the refractive index measured below the gap by 3% on average."}, "notes": ["HSE06 can hold up moments and open a false gap in a compound that is really a metal, as many with one d electron or a mixed valence are.", "The onsets share the error of HSE06's gap. In our tests on eight chalcogenides of divalent manganese, HSE06 missed the measured gap by 0.3 eV on average, and was about 1 eV too narrow in the one oxide.", "The remaining notes are on the crystal's structure and ground state.", "r²SCAN can choose the wrong magnetic order, or give one to a crystal that really has none."], "caution": "Some of these results are doubtful; see the notes after them.", "values": {"refractive_index_at_long_wavelengths": 2.48, "electronic_permittivity": 6.14, "refractive_index_at_589_nm": 2.72, "refractive_index_at_589_nm_by_polarisation": {"along a": 2.6, "along b": 2.75, "along c": 2.8}, "birefringence_at_long_wavelengths": 0.108, "birefringence_at_589_nm": 0.193, "abbe_number": null, "onset_of_direct_absorption_at_1_per_μm_eV": 2.4, "onset_above_band_gap_eV": 1.13, "onset_of_direct_absorption_at_10_per_μm_eV": 2.67, "direct_absorption_at_589_nm_per_μm": 0.24, "efficiency_of_an_ideal_solar_cell_0.5_μm_thick_by_direct_absorption_percent": 9.1}, "structure": {"cell": {"a": 7.431, "b": 7.496, "c": 10.738}, "sites": [["Mg", "4e", 0, 0.25, 0.6403], ["Mn", "4c", 0.25, 0.25, 0.25], ["Hf", "4a", 0, 0, 0], ["S", "8h", 0, 0.0189, 0.2354], ["S", "8i", 0.2361, 0.25, 0.0016]], "relaxed_in": "r²SCAN", "starting_structure": "a calculated one from the Alexandria database"}, "ground_state": {"method": "r²SCAN", "program": "dft", "energy_above_hull_meV_per_atom": 44, "magnetic_order": "antiferromagnetic"}, "notes_on_the_results": {"notes": ["Every transition is moved up by 0.79 eV, which makes the least direct gap 1.28 eV, as in HSE06. That is also its band gap.", "The transition across r²SCAN's least direct gap is forbidden or nearly so: its Kane energy 2|p|²/m is under 0.01 eV. The first transition at that point whose mean Kane energy is 1 eV or more lies 1.99 eV higher.", "Direct absorption that is under 1 per μm, but can still matter in a thick piece, begins at the least direct gap of 1.28 eV.", "Some polarisation reaches 1 per μm at 2.36 eV, and at 2.57 eV all of them do, a spread of 0.20 eV. By axis, it is first reached at 2.36 eV along a, 2.57 eV along b and 2.36 eV along c.", "Up to 8 eV, the mean ε₂, smoothed by 0.1 eV, has peaks of 6.0 at 4.4 eV and 8.0 at 6.9 eV.", "Light of 589 nm lies above the direct gap, so the index there is the real part of a complex one, which we haven't tested and which can change fast with the wavelength. The mean index rises by 0.4084 from 656 to 486 nm, for an Abbe number of 4.2, which doesn't count, since the crystal absorbs at or near those wavelengths.", "Sunlight (AM1.5G) offers 36.4 mA/cm² above the band gap of 1.28 eV, of which a film 500 nm thick on a mirror, with no reflection at its front, absorbs 10.4. With only the radiative loss of a perfect absorber with that gap, a film's efficiency would be 9.1%. That is as uncertain as the absorption near the edge.", "The shift exceeds the gap that it corrects, so the strength of the absorption near the edge is uncertain. Where that absorption is strong, the index is uncertain too, even at long wavelengths. In a magnet one shift for all transitions is crude, and those within an ion's own shell, which colour many such crystals, are missing.", "The remaining notes are on the crystal's structure and ground state.", "Without a U, the gap in r²SCAN of a compound with moments on an open d shell can be several times too narrow."]}, "run_times": {"this_property": ["HSE06 single point with band energies (28 atoms, 18 k-points, bands at 4 k-points, spin-polarised): 86 s on 32 vCPUs (Intel Xeon).", "r²SCAN single point with independent-particle optics (28 atoms, 64 k-points, 303 bands, k·p interpolation between the k-points, spin-polarised): 2.3 min on 16 vCPUs (AMD EPYC).", "r²SCAN single point with independent-particle optics (28 atoms, 64 k-points, 1 k-point for the optics, 74 empty bands, spin-polarised): 39 s on 16 vCPUs (AMD EPYC).", "Together these used 93 vCPU-minutes."]}}